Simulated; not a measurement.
{"formula": "Tl3Er3PaS8", "space_group": "R-3m", "property": "effective masses", "method": {"name": "r²SCAN+rVV10 without spin–orbit coupling or phonons, as the bare bands' conductivity masses, averaged over each edge's carriers at 300 K", "program": "Our DFT code and BoltzTraP2 26.3.1", "known_error": "We have no test on magnets or on bands as narrow as its holes', whose masses depend strongly on the functional, and whose real carriers often hop as small polarons."}, "notes": ["A carrier's mass is the harmonic mean over directions.", "The distance to the next band is the least at one k-point, among the states within 0.1 eV of the edge.", "The masses are averaged over magnetic domains.", "Real 4f levels, which are left out, can lie within the gap, and then take the place of a band edge.", "The moments are held in their order, which a real crystal may have lost at 300 K. Another order, even of nearly the same energy, can halve or double a heavy mass.", "Values are capped at 50 mₑ. A heavier mass is only rough, and the interpolation's noise can make it far too light.", "In reality an actinide's 5f bands are much changed by spin–orbit coupling and by correlation, which are left out, so the figures for any edge that is made of them are only a rough guide.", "The remaining notes are on the crystal's structure and ground state.", "Few compounds of Pa have been made, so a missing competing phase is likelier than usual.", "Er is calculated as trivalent, with its 4f electrons held in the core, so their moment and levels are left out. Its PAW file is pslibrary's, regenerated with an added f projector that was set by agreement with VASP.", "A partly filled 5f shell has several states in r²SCAN, and a calculation can end in one that is up to 0.1 eV per atom above the lowest, with another gap and another ranking of the magnetic orders.", "r²SCAN puts the filled 5f levels of protactinium too high and the empty ones too low, so the real gap may be much wider than r²SCAN's.", "With spin–orbit coupling a gap in r²SCAN+rVV10 is usually too narrow, so it needn't be nearer the real one than the gap without.", "The ground state's values with spin–orbit coupling are our DFT code's without it, plus the changes that VASP finds in r²SCAN, since our DFT code can't add it with our PAW files that hold 4f electrons in the core.", "r²SCAN+rVV10 can choose the wrong magnetic order, or give one to a crystal that really has none."], "caution": "Some of these results are doubtful; see the notes after them.", "structure": {"cell": {"a": 7.925, "c": 22.419}, "sites": [["Tl", "9d", 0.5, 0, 0.5], ["Er", "9e", 0.5, 0, 0], ["Pa", "3a", 0, 0, 0], ["S", "6c", 0, 0, 0.2681], ["S", "18h", 0.1676, 0.8324, 0.0658]], "relaxed_in": "r²SCAN+rVV10", "starting_structure": "a calculated one from the Alexandria database"}, "values": {"electron_mass_mₑ": 2.0, "electron_masses_by_direction_mₑ": {"in the ab plane": 2.0, "along c": 1.8}, "electron_density_of_states_mass_mₑ": 3.5, "effective_density_of_conduction_states_at_300_K_per_cm3": 1.6e+20, "distance_to_the_next_conduction_band_of_its_spin_eV": 0.0, "hole_mass_mₑ": 38, "hole_masses_by_direction_mₑ": {"in the ab plane": "over 50", "along c": 23}, "hole_density_of_states_mass_mₑ": 13, "effective_density_of_valence_states_at_300_K_per_cm3": 1.1e+21, "distance_to_the_next_valence_band_of_its_spin_eV": 1.23}, "ground_state": {"method": "r²SCAN+rVV10", "program": "our DFT code", "energy_above_hull_meV_per_atom": 32, "magnetic_order_without_4f_moments": "antiferromagnetic", "kind_of_order_is_decided_in_this_method": false}, "notes_on_the_results": {"notes": ["Holes: 59 mₑ in the ab plane and 22.6 along c, with a harmonic mean of 38.4. Their density-of-states mass, with all bands and valleys, is 12.7 mₑ. At the edge's own wavevector, the next band of its spin lies 1.23 eV lower. Among the states within 0.1 eV of the edge, that vertical distance is no smaller.", "Spin–orbit coupling, which is left out, may take much of so narrow a gap or invert it, which would make these masses false.", "The magnetic cell is twice as large as the crystal's primitive cell. That folds the bands, so the next band can be the same one, brought from another wavevector.", "The remaining notes are on the crystal's structure and ground state.", "The ground state's moments on protactinium are the spins alone, without the orbital moments that spin–orbit coupling brings. The real moments on protactinium, and their order, may be quite different, or they may vanish.", "The magnetic order is undecided, since the lowest states are too close to rank with confidence.", "The ground state's band edges weren't searched for again with spin–orbit coupling, so its gap with that may be too wide."]}, "run_times": {"this_property": ["Our DFT code, r²SCAN+rVV10 single point with band energies, 6 runs (30 atoms, 64 k-points, spin-polarised): from 77 s (bands at 1 k-point) to 20 min (bands at 320 k-points) on 16 vCPUs (Intel Xeon), summing to 50 min.", "BoltzTraP2, band interpolation and Boltzmann transport (30 atoms, 18 bands, 429 irreducible k-points): 6 s on 4 vCPUs (AMD EPYC).", "Together these used 13 vCPU-hours."]}}